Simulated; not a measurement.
{"formula": "Fr3TiCl6", "space_group": "C2/c", "property": "orbital make-up of the electronic states", "method": {"name": "r²SCAN+U+rVV10 (U = 1.4 eV on Ti), with Löwdin's projections of the states", "program": "our DFT code", "known_error": "In our tests on eleven compounds of Cr to Ni, VASP's U, which acts on other orbitals than our DFT code's, gave the d states 1 to 9 points more of the valence edge, in one made the lowest empty state another band's, and moved the d states' centre up by up to 0.4 eV and the anion's p down by up to 0.6 in the five where those were compared, while another choice of orbitals often changes a share by 10 to 60% of itself."}, "notes": ["Our DFT code projects the states on free atoms' orbitals, made orthogonal by Löwdin's method, and our own script averages over energy, so counts and shares are approximate.", "A shell's centre is the mean energy of the middle 80% of its filled states, over all its element's atoms, and its marks are the means around their 10% and 90% points. Its count includes its share of the bonds, so a formally empty shell has one too.", "Energies are from the valence-band top, and states are counted down to −17 eV. A shell may have gaps between its marks, so its centre is a mean and needn't be a level. Weight in a distant band can pull a mark far out, and the centre too.", "The U lowers the filled states of the shell that it acts on and raises the empty ones, so these figures depend on its size.", "The shares of the highest filled and the lowest empty state are means over any states that are degenerate with them. Those within 0.3 eV can differ, since a flatter band nearby can outweigh that state.", "The rest of the states lies in shells that aren't named, such as most elements' outer s, or in no orbital, as between the atoms. Most metals' empty p shells aren't projected on, so their neighbours' counts and shares take in part of that weight.", "The values leave out spin–orbit coupling.", "The remaining notes are on the crystal's structure and ground state.", "The crystal's structure is within 0.1 Å of space group R-3c.", "Nearly all the compounds of Fr from which the hull is built are copies of like elements' compounds, so a missing competing phase is likelier than usual.", "In our tests on five chlorides and bromides, the gap in r²SCAN with a U was up to 1.5 eV too narrow.", "r²SCAN+U+rVV10 can choose the wrong magnetic order, or give one to a crystal that really has none.", "A U can give moments to a compound with one d electron that really has none, as it does the metal SrVO₃, and VO₂, whose ions really pair.", "With a U, an order of the d orbitals can distort a crystal far more than it really does."], "caution": "The crystal's structure or ground state is in some doubt; see the notes after the results.", "structure": {"cell": {"a": 13.108, "b": 12.649, "c": 9.125, "beta": 92.39}, "sites": [["Fr", "4e", 0, 0.5942, 0.25], ["Fr", "8f", 0.1729, 0.0778, 0.5956], ["Ti", "4c", 0.25, 0.25, 0], ["Cl", "8f", 0.0857, 0.1666, 0.9357], ["Cl", "8f", 0.1576, 0.4061, 0.0798], ["Cl", "8f", 0.2435, 0.176, 0.2501]], "relaxed_in": "r²SCAN+U+rVV10 (U = 1.4 eV on Ti)", "starting_structure": "a guess, made by putting other elements into another crystal's structure, with its cell estimated from like compounds, by learned potentials and a fit to DFT's volumes"}, "values": {"filled_shells": {"Ti 3d": {"electrons_per_atom": 2.4, "centre_eV": null, "lower_mark_eV": null, "upper_mark_eV": 0.0}, "Cl 3p": {"electrons_per_atom": 5.6, "centre_eV": -2.75, "lower_mark_eV": -3.9, "upper_mark_eV": -1.9}}, "shares_within_0.3_eV_of_the_valence_band_top_percent": {"Ti 3d": 76, "Cl 3p": 22, "the rest": 2}, "shares_within_0.3_eV_of_the_conduction_band_bottom_percent": {"Ti 3d": 87, "Cl 3p": 10, "the rest": 3}, "shares_of_the_highest_filled_state_percent": {"Ti 3d": 74, "Cl 3p": 25, "the rest": 1}, "shares_of_the_lowest_empty_state_percent": {"Ti 3d": 85, "Cl 3p": 10, "the rest": 5}, "other_spins_edge_below_the_valence_band_top_eV": 1.74, "other_spins_edge_above_the_conduction_band_bottom_eV": 0.62, "top_and_bottom_have_opposite_spins": false}, "ground_state": {"method": "r²SCAN+U+rVV10", "program": "our DFT code", "energy_above_hull_meV_per_atom": 25, "magnetic_order": "ferromagnetic", "kind_of_order_is_decided_in_this_method": false}, "notes_on_the_results": {"notes": ["Part of Ti 3d lies far down, among the s bands, which pull its lower mark down to −7.0 eV, and can pull its centre too, which comes out at −2.44 eV, so neither is given as a value.", "The remaining notes are on the crystal's structure and ground state.", "The crystal's relaxation began in space group R-3c with 20 atoms in the primitive cell, and didn't keep that symmetry.", "The magnetic order is undecided, since the lowest states are too close to rank with confidence. The spins lie 7.8 Å or more apart and hardly couple, so they would be paramagnetic at all but the lowest temperatures.", "The electrons with a U may settle in several states, and this is the lowest that a search found in this cell."]}, "run_times": {"this_property": ["Our DFT code, r²SCAN+U+rVV10 single point with density of states (20 atoms, 3×3×3 k-mesh, 6×6×6 k-mesh for the density of states, spin-polarised): 2.8 min on 16 vCPUs (Intel Xeon)."]}}